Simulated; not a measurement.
{"formula": "Eu2IrH6", "space_group": "Fm-3m", "property": "magnetic ground state among collinear orders", "method": {"name": "r²SCAN", "program": "dft", "known_error": "On compounds whose moments are Eu's in our tests, it told rightly whether a magnet has a net moment or is an antiferromagnet in 40 of 65, gave a net moment to 25 of the 51 antiferromagnets, and gave moments to all 6 that have no magnetic order. Its competing phases and elements may have used any of our builds. Put on one zero, their energies agreed within 0.13 meV per atom in nine of ten, but about one magnetic run in fifty ended in another state."}, "notes": ["The moments are spins alone, and a site's is that within a sphere whose radius is about 0.4 of its atom's shortest bond.", "The values with spin–orbit coupling rest on a further run, with no atom moved and the spins started along c. All the others leave it out.", "The polarisation is averaged over about 0.1 eV.", "Eu's filled 4f levels lie too high, and can add states of one spin at the Fermi level, so the polarisation may be far too large.", "r²SCAN puts Eu's filled 4f levels too high, which narrows the gap of a compound of divalent Eu or closes it, and its volume can be 5% too small.", "r²SCAN can choose the wrong magnetic order in a metal."], "caution": "Some of these results are doubtful; see the notes after them.", "structure": {"cell": {"a": 7.522}, "sites": [["Eu", "8c", 0.25, 0.25, 0.25], ["Ir", "4a", 0, 0, 0], ["H", "24e", 0.2272, 0, 0]], "relaxed_in": "r²SCAN", "starting_structure": "a calculated one from the Materials Project"}, "values": {"magnetic_order": "ferromagnetic", "kind_of_order_is_decided_in_this_method": true, "net_moment_μB_per_formula_unit": 14.22, "magnetisation_T": 1.56, "site_moments_μB": {"Eu": 6.8}, "spin_polarisation_at_fermi_level_percent": 14, "with_spin_orbit": {"sizes_of_spin_moments_μB": {"Eu": 6.77}, "net_spin_moment_μB_per_formula_unit": 14.11}, "without_it_on_the_same_k_points": {"sizes_of_spin_moments_μB": {"Eu": 6.8}, "net_spin_moment_μB_per_formula_unit": 14.17}, "list_of_orders": [{"order": "parallel spins", "energy_meV_per_magnetic_atom": 0}, {"order": "spins opposed in 1/3 of the Eu–Eu pairs at 3.76 Å and half at 5.32 Å", "energy_meV_per_magnetic_atom": 9.2}, {"order": "spins opposed in half of the Eu–Eu pairs at 3.76 Å and half at 5.32 Å", "energy_meV_per_magnetic_atom": 11.2}, {"order": "spins opposed in 1/3 of the Eu–Eu pairs at 3.76 Å and 2/3 at 5.32 Å", "energy_meV_per_magnetic_atom": 13.9}, {"order": "spins opposed in all of the Eu–Eu pairs at 3.76 Å and none at 5.32 Å", "energy_meV_per_magnetic_atom": 26}]}, "ground_state": {"method": "r²SCAN", "program": "dft", "energy_above_hull_meV_per_atom": 6}, "notes_on_the_results": {"notes": ["By their coarse meshes of k-points, the list's energies can be several meV off.", "This is the lowest state found from seven collinear starts. The list's distances and energies, per Eu, are from rougher runs with fewer k-points, on the structure relaxed from parallel spins. With the two compared states relaxed and with the full k-points, the best other state of short period (spins opposed in 1/3 of the pairs at 3.76 Å and 2/3 at 5.32 Å) lies 15.4 meV per Eu higher. An order that turns over less often, as with two layers up and two down, or unevenly, as with one spin in four, lies closer to parallel spins, at +10.8 meV per Eu with the full k-points, but isn't counted as the best other state. At least one more order whose period is longer than the shortest in its direction lies closer too, and isn't counted either. The list leaves out further states, from +18.4 up."]}}